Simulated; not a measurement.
{"formula": "TaRhP", "space_group": "Pnma", "property": "shifts of the vibrations at Γ with pressure", "method": {"name": "harmonic modes at Γ, from force constants by perturbation theory in r²SCAN, in cells with 2% less and more volume, with the shape and atoms relaxed", "program": "The DFT code, with our own scripts for the modes and their slopes", "known_error": "In our only test on a metal, Sb, the slope was nearly twice the measured one, while in 14 insulators without moments, half of 62 measured slopes, all under 10 cm⁻¹ per GPa, were met within 0.4."}, "notes": ["A Grüneisen parameter is −d ln ν/d ln V, and a slope is that times the frequency over the bulk modulus, both at zero pressure and 0 K.", "Under 50 cm⁻¹ neither a Grüneisen parameter nor a slope counts as a value, since a small error in the forces can change them much.", "In our tests, two codes' Grüneisen parameters differed by up to 0.15 for lines above 170 cm⁻¹, and mostly by up to 0.4 for those from 90 to 150, and none under 90 was compared. For a line near 90 cm⁻¹ that pressure softens fast, they were −5.9 and −4.4.", "In our tests on 20 non-magnetic metals in r²SCAN, 1.5 times the k-points along each axis changed the highest line's Grüneisen parameter by 3% or less in 18, and by 10 and 14% in the other two.", "The k-points can move a metal's low modes far: in our tests a denser mesh raised one by half in one metal, and made a large imaginary one real in another.", "Wavevectors q are in the reciprocal axes of the conventional cell.", "The values leave out spin–orbit coupling."], "caution": "Some of these results are doubtful; see the notes after them.", "structure": {"cell": {"a": 6.318, "b": 3.73, "c": 7.161}, "sites": [["Ta", "4c", 0.0302, 0.25, 0.1655], ["Rh", "4c", 0.1495, 0.25, 0.5629], ["P", "4c", 0.265, 0.25, 0.8729]], "relaxed_in": "r²SCAN", "starting_structure": "a calculated one from the Materials Project"}, "values": {"highest_mode_slope_cm-1_per_GPa": 2.9, "highest_mode_gruneisen_parameter": 1.83, "least_gruneisen_parameter_of_modes_from_50_cm-1": 1.79, "modes": [{"frequency_cm-1": 48, "symmetry": "B2g", "allowed_in": "Raman", "gruneisen_parameter": null, "slope_cm-1_per_GPa": null, "kinetic_energy_and_motion": "Ta 52%, Rh 43%"}, {"frequency_cm-1": 75, "symmetry": "B1u", "allowed_in": "infrared", "gruneisen_parameter": 3.9, "slope_cm-1_per_GPa": 1.1, "kinetic_energy_and_motion": "Ta 58%, Rh 39%"}, {"frequency_cm-1": 78, "symmetry": "B1g", "allowed_in": "Raman", "gruneisen_parameter": 5.5, "slope_cm-1_per_GPa": 1.7, "kinetic_energy_and_motion": "Ta 68%, Rh 31%"}, {"frequency_cm-1": 103, "symmetry": "B3g", "allowed_in": "Raman", "gruneisen_parameter": 4.3, "slope_cm-1_per_GPa": 1.7, "kinetic_energy_and_motion": "Ta 87%"}, {"frequency_cm-1": 104, "symmetry": "Au", "allowed_in": "neither Raman nor infrared", "gruneisen_parameter": 3.0, "slope_cm-1_per_GPa": 1.2, "kinetic_energy_and_motion": "Rh 53%, Ta 41%"}, {"frequency_cm-1": 106, "symmetry": "Ag", "allowed_in": "Raman", "gruneisen_parameter": 3.1, "slope_cm-1_per_GPa": 1.3, "kinetic_energy_and_motion": "Ta 56%, Rh 40%"}, {"frequency_cm-1": 107, "symmetry": "B3u", "allowed_in": "infrared", "gruneisen_parameter": 2.8, "slope_cm-1_per_GPa": 1.1, "kinetic_energy_and_motion": "Ta 69%, Rh 30%"}, {"frequency_cm-1": 116, "symmetry": "Au", "allowed_in": "neither Raman nor infrared", "gruneisen_parameter": 3.0, "slope_cm-1_per_GPa": 1.3, "kinetic_energy_and_motion": "Ta 59%, Rh 38%"}, {"frequency_cm-1": 118, "symmetry": "B2g", "allowed_in": "Raman", "gruneisen_parameter": 2.3, "slope_cm-1_per_GPa": 1.1, "kinetic_energy_and_motion": "Ta 90%"}, {"frequency_cm-1": 128, "symmetry": "Ag", "allowed_in": "Raman", "gruneisen_parameter": 1.9, "slope_cm-1_per_GPa": 0.9, "kinetic_energy_and_motion": "Ta 81%"}, {"frequency_cm-1": 143, "symmetry": "Ag", "allowed_in": "Raman", "gruneisen_parameter": 2.2, "slope_cm-1_per_GPa": 1.2, "kinetic_energy_and_motion": "Rh 60%, Ta 31%"}, {"frequency_cm-1": 146, "symmetry": "B3u", "allowed_in": "infrared", "gruneisen_parameter": 2.8, "slope_cm-1_per_GPa": 1.6, "kinetic_energy_and_motion": "Rh 65%, Ta 30%"}, {"frequency_cm-1": 151, "symmetry": "B2g", "allowed_in": "Raman", "gruneisen_parameter": 2.7, "slope_cm-1_per_GPa": 1.6, "kinetic_energy_and_motion": "Rh 77%, Ta 17%"}, {"frequency_cm-1": 153, "symmetry": "B1g", "allowed_in": "Raman", "gruneisen_parameter": 2.5, "slope_cm-1_per_GPa": 1.5, "kinetic_energy_and_motion": "Rh 56%, Ta 29%"}, {"frequency_cm-1": 154, "symmetry": "B2u", "allowed_in": "infrared", "gruneisen_parameter": 3.0, "slope_cm-1_per_GPa": 1.8, "kinetic_energy_and_motion": "Rh 55%, Ta 41%"}, {"frequency_cm-1": 167, "symmetry": "B3g", "allowed_in": "Raman", "gruneisen_parameter": 2.7, "slope_cm-1_per_GPa": 1.7, "kinetic_energy_and_motion": "Rh 77%"}, {"frequency_cm-1": 168, "symmetry": "B1u", "allowed_in": "infrared", "gruneisen_parameter": 2.4, "slope_cm-1_per_GPa": 1.6, "kinetic_energy_and_motion": "Rh 52%, Ta 44%"}, {"frequency_cm-1": 177, "symmetry": "B2g", "allowed_in": "Raman", "gruneisen_parameter": 2.46, "slope_cm-1_per_GPa": 1.7, "kinetic_energy_and_motion": "Rh 61%, Ta 37%"}, {"frequency_cm-1": 184, "symmetry": "B1u", "allowed_in": "infrared", "gruneisen_parameter": 2.29, "slope_cm-1_per_GPa": 1.6, "kinetic_energy_and_motion": "Rh 63%, Ta 36%"}, {"frequency_cm-1": 186, "symmetry": "Ag", "allowed_in": "Raman", "gruneisen_parameter": 2.19, "slope_cm-1_per_GPa": 1.6, "kinetic_energy_and_motion": "Rh 68%, Ta 24%"}, {"frequency_cm-1": 194, "symmetry": "B3u", "allowed_in": "infrared", "gruneisen_parameter": 2.19, "slope_cm-1_per_GPa": 1.6, "kinetic_energy_and_motion": "Rh 63%, Ta 36%"}, {"frequency_cm-1": 282, "symmetry": "B3u", "allowed_in": "infrared", "gruneisen_parameter": 2.74, "slope_cm-1_per_GPa": 3.0, "kinetic_energy_and_motion": "P 89%; stretches Rh–P"}, {"frequency_cm-1": 299, "symmetry": "Ag", "allowed_in": "Raman", "gruneisen_parameter": 2.5, "slope_cm-1_per_GPa": 2.9, "kinetic_energy_and_motion": "P 83%; stretches Rh–P"}, {"frequency_cm-1": 318, "symmetry": "B2g", "allowed_in": "Raman", "gruneisen_parameter": 2.15, "slope_cm-1_per_GPa": 2.6, "kinetic_energy_and_motion": "P 87%; stretches Rh–P"}, {"frequency_cm-1": 327, "symmetry": "B2u", "allowed_in": "infrared", "gruneisen_parameter": 2.07, "slope_cm-1_per_GPa": 2.6, "kinetic_energy_and_motion": "P 87%; stretches Rh–P"}, {"frequency_cm-1": 337, "symmetry": "B1u", "allowed_in": "infrared", "gruneisen_parameter": 2.17, "slope_cm-1_per_GPa": 2.8, "kinetic_energy_and_motion": "P 95%; stretches Rh–P"}, {"frequency_cm-1": 342, "symmetry": "B3g", "allowed_in": "Raman", "gruneisen_parameter": 1.98, "slope_cm-1_per_GPa": 2.6, "kinetic_energy_and_motion": "P 89%; stretches Rh–P"}, {"frequency_cm-1": 347, "symmetry": "Au", "allowed_in": "neither Raman nor infrared", "gruneisen_parameter": 1.89, "slope_cm-1_per_GPa": 2.5, "kinetic_energy_and_motion": "P 90%; stretches Rh–P"}, {"frequency_cm-1": 348, "symmetry": "B1g", "allowed_in": "Raman", "gruneisen_parameter": 1.99, "slope_cm-1_per_GPa": 2.7, "kinetic_energy_and_motion": "P 85%; stretches Rh–P"}, {"frequency_cm-1": 365, "symmetry": "B1u", "allowed_in": "infrared", "gruneisen_parameter": 1.82, "slope_cm-1_per_GPa": 2.6, "kinetic_energy_and_motion": "P 86%; stretches Rh–P"}, {"frequency_cm-1": 368, "symmetry": "B3u", "allowed_in": "infrared", "gruneisen_parameter": 1.79, "slope_cm-1_per_GPa": 2.6, "kinetic_energy_and_motion": "P 94%; stretches Rh–P"}, {"frequency_cm-1": 372, "symmetry": "Ag", "allowed_in": "Raman", "gruneisen_parameter": 1.86, "slope_cm-1_per_GPa": 2.7, "kinetic_energy_and_motion": "P 91%; stretches Rh–P"}, {"frequency_cm-1": 403, "symmetry": "B2g", "allowed_in": "Raman", "gruneisen_parameter": 1.83, "slope_cm-1_per_GPa": 2.9, "kinetic_energy_and_motion": "P 97%; stretches Rh–P"}], "bulk_modulus_GPa": 257, "percent_change_of_axes_for_1_percent_of_volume": {"a": 0.45, "b": 0.28, "c": 0.28}}, "ground_state": {"method": "r²SCAN", "program": "dft", "energy_above_hull_meV_per_atom": 32, "magnetic_order": "none"}, "notes_on_the_results": {"notes": ["In frozen waves, with the same functional and other k-points, the mode nearest to the one at 48 cm⁻¹ lies at 58, so that frequency is doubtful.", "If it's really a metal, free electrons largely hide the infrared lines.", "Its harmonic spectrum, by frozen waves, has a mode of 51i cm⁻¹ at q = (1/2, 1/2, 0), so the crystal may distort at 0 K, and all of this is for the undistorted structure."]}, "run_times": {"this_property": ["r²SCAN relaxation in a fixed cell, 8 runs (12 atoms, 540 k-points): from 11 s (3 steps) to 17 s (4 steps) on 16 vCPUs (AMD EPYC), summing to 1.9 min.", "r²SCAN DFPT Γ-point phonons with their ground state, 3 runs (12 atoms, 540 k-points): 14 to 21 min each on 16 vCPUs, summing to 50 min.", "Together these used 14 vCPU-hours."]}}